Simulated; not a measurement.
{"series": "MoOCl4* + Al* → MoOCl3* + AlCl*, on the clean faces of conductors", "what_changes": "the face", "about": "These values are gathered from the members' own records, and the series may have further members that aren't given here. A pair of members is compared in the methods that have both. The methods disagree on it if two put it in opposite orders, each by more than any stated margin, and it's otherwise too close to tell if one is within that margin. Signs are counted likewise. A percentage is null where the mean size is within the margin. Agreement between methods doesn't show that they're right.", "quantities": [{"quantity": "the reaction's energy, in eV", "methods_and_checks": ["Plane-wave PAW DFT. rev-vdW-DF2 made the structures and vibrations, from starts that learned potentials proposed, and r²SCAN+rVV10, optB88-vdW and RPBE are single points on those structures. optB88-vdW is close kin to rev-vdW-DF2, so their agreement shows little, and RPBE has no dispersion, so it binds large fragments too weakly. A star marks what is adsorbed. Each fragment is alone in its cell on a clean face, where a film that grows is crowded and rough. Energies are electronic, with no zero-point energy unless they say so. Against 9 binding energies of H, O and small molecules on Ru, Rh and Ir, derived from measurements, the mean absolute error was 0.33 eV (29% of the mean size) in rev-vdW-DF2, 0.49 (43%) in r²SCAN+rVV10, 0.33 (29%) in optB88-vdW and 0.29 (25%) in RPBE. In rev-vdW-DF2, all of them were too strong. RPBE's error is mostly that of NH₃ and two alkanes, which it binds too weakly or not at all. In rev-vdW-DF2, 7 differences between them of over 0.2 eV (0.61 on average) were 25% off, and 100% had the right sign. So rev-vdW-DF2 missed our pass mark (0.2 eV and 25%, with differences under 50% off and 85% right in sign). Trends between faces are barely tested. No measured case had a halogen, a precursor or a large ligand, or was on Mo or a compound. In all 26 whole reactions that were checked against tabulated enthalpies (of metal halides, carbonyls and RuO₄), all four methods put the way from the gaseous precursor to the film too far uphill, by a mean 1.6 to 1.9 eV a molecule (47% to 57% of the mean size). Their spread doesn't show this error, and how it's shared among the steps is unknown."], "members": [{"member": "Mo(110)", "rev-vdW-DF2": -0.7, "r²SCAN+rVV10": -0.75, "optB88-vdW": -0.76, "RPBE": -0.96}, {"member": "Mo(321)", "rev-vdW-DF2": -1.16, "r²SCAN+rVV10": -1.29, "optB88-vdW": -1.15, "RPBE": -1.24}], "agreement": {"margin": 0.05, "all methods but RPBE": {"on_each_member's_sign": {"agree": 2, "disagree": 0}, "on_each_pair's_order": {"agree": 1, "disagree": 0}}, "all methods": {"on_each_member's_sign": {"agree": 2, "disagree": 0}, "on_each_pair's_order": {"agree": 1, "disagree": 0}}, "r²SCAN+rVV10 against rev-vdW-DF2": {"on_each_member's_sign": {"agree": 2, "disagree": 0}, "on_each_pair's_order": {"agree": 1, "disagree": 0}, "mean_difference": -0.09, "mean_absolute_difference_as_percent_of_the_mean_size": 9.7, "mean_absolute_difference_in_changes_between_members_as_percent_of_their_mean_size": 17.4}, "optB88-vdW against rev-vdW-DF2": {"on_each_member's_sign": {"agree": 2, "disagree": 0}, "on_each_pair's_order": {"agree": 1, "disagree": 0}, "mean_difference": -0.025, "mean_absolute_difference_as_percent_of_the_mean_size": 3.8, "mean_absolute_difference_in_changes_between_members_as_percent_of_their_mean_size": 15.2}, "RPBE against rev-vdW-DF2": {"on_each_member's_sign": {"agree": 2, "disagree": 0}, "on_each_pair's_order": {"agree": 1, "disagree": 0}, "mean_difference": -0.17, "mean_absolute_difference_as_percent_of_the_mean_size": 18.3, "mean_absolute_difference_in_changes_between_members_as_percent_of_their_mean_size": 39.1}}}, {"quantity": "the barrier, as the rise from the reactants to the highest of them, the top and the products, in eV", "methods_and_checks": ["Plane-wave PAW DFT. rev-vdW-DF2 made the structures and vibrations, from starts that learned potentials proposed, and r²SCAN+rVV10, optB88-vdW and RPBE are single points on those structures. optB88-vdW is close kin to rev-vdW-DF2, so their agreement shows little, and RPBE has no dispersion, so it binds large fragments too weakly. A star marks what is adsorbed. Each fragment is alone in its cell on a clean face, where a film that grows is crowded and rough. Energies are electronic, with no zero-point energy unless they say so. Against 15 barriers of small molecules on Ru, Rh, Ir and NiAl, derived from measurements (three are those of functionals that match molecular beams, one of them RPBE), the mean absolute error was 0.41 eV (46% of the mean size) in rev-vdW-DF2, 0.50 (55%) in r²SCAN+rVV10, 0.35 (39%) in optB88-vdW and 0.16 (18%) in RPBE. On average rev-vdW-DF2 put the 7 from the gas 0.56 eV (77%) too low, the 5 splittings on the surface 0.29 eV (31%) too low and the 3 recombinations 0.28 eV (22%) too high. In rev-vdW-DF2, 29 differences between them of over 0.2 eV (0.87 on average) were 58% off, and 86% had the right sign. So rev-vdW-DF2 missed our pass mark (0.2 eV and 25%, with differences under 50% off and 85% right in sign). RPBE met it. Trends between faces are barely tested. No measured case had a halogen, a precursor or a large ligand, or was on Mo or a silicide. In all 26 whole reactions that were checked against tabulated enthalpies (of metal halides, carbonyls and RuO₄), all four methods put the way from the gaseous precursor to the film too far uphill, by a mean 1.6 to 1.9 eV a molecule (47% to 57% of the mean size). Their spread doesn't show this error, and how it's shared among the steps is unknown."], "members": [{"member": "Mo(110)", "note": "In DFT a rough band between a minimum of the reactants and one of the products showed no saddle above both, so the top is the highest minimum on it. ", "rev-vdW-DF2": 0.05, "r²SCAN+rVV10": 0.19, "optB88-vdW": 0.0, "RPBE": 0.16}, {"member": "Mo(321)", "note": "On the lowest proposed path DFT couldn't converge this step's saddle, so the barrier is only an estimate, which may be too high or too low. Further bonds part past its top. ", "rev-vdW-DF2": 0.26, "r²SCAN+rVV10": 0.3, "optB88-vdW": 0.23, "RPBE": 0.28}], "agreement": {"margin": 0.05, "all methods but RPBE": {"on_each_member's_sign": {"agree": 1, "disagree": 0, "too_close_to_tell": 1}, "on_each_pair's_order": {"agree": 1, "disagree": 0}}, "all methods": {"on_each_member's_sign": {"agree": 1, "disagree": 0, "too_close_to_tell": 1}, "on_each_pair's_order": {"agree": 1, "disagree": 0}}, "r²SCAN+rVV10 against rev-vdW-DF2": {"on_each_member's_sign": {"agree": 1, "disagree": 0, "too_close_to_tell": 1}, "on_each_pair's_order": {"agree": 1, "disagree": 0}, "mean_difference": 0.09, "mean_absolute_difference_as_percent_of_the_mean_size": 58.1, "mean_absolute_difference_in_changes_between_members_as_percent_of_their_mean_size": 47.6}, "optB88-vdW against rev-vdW-DF2": {"on_each_member's_sign": {"agree": 1, "disagree": 0, "too_close_to_tell": 1}, "on_each_pair's_order": {"agree": 1, "disagree": 0}, "mean_difference": -0.04, "mean_absolute_difference_as_percent_of_the_mean_size": 25.8, "mean_absolute_difference_in_changes_between_members_as_percent_of_their_mean_size": 9.5}, "RPBE against rev-vdW-DF2": {"on_each_member's_sign": {"agree": 1, "disagree": 0, "too_close_to_tell": 1}, "on_each_pair's_order": {"agree": 1, "disagree": 0}, "mean_difference": 0.065, "mean_absolute_difference_as_percent_of_the_mean_size": 41.9, "mean_absolute_difference_in_changes_between_members_as_percent_of_their_mean_size": 42.9}}}]}